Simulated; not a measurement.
{"formula": "Zn(H2PO2)2·H2O", "space_group": "P2_1/c", "property": "electric field gradients and quadrupole couplings", "method": {"name": "r²SCAN", "program": "dft", "known_error": "In our tests on 74 crystals, 83 quadrupole couplings of various elements lay typically 10% from the measured ones, and within 25% four times in five, though small ones can be far off."}, "notes": ["The gradients are for atoms at rest. Vzz is the tensor's principal value of largest size. A coupling is the size of eQVzz/h, for the isotope's tabulated quadrupole moment Q (Stone, IAEA, INDC(NDS)-0833, 2021). A site's number counts its element's sites in the structure's order.", "Our tests had no ²H. Where water or a CH₃, NH₃ or NH₄ group turns, a measured coupling is an average, and can be far smaller.", "The remaining notes are on the crystal's structure and ground state.", "The gap in r²SCAN is typically 20 to 30% too narrow, by our tests."], "caution": "Some of these results are doubtful; see the notes after them.", "structure": {"cell": {"a": 7.625, "b": 7.512, "c": 10.399, "beta": 105.15}, "sites": [["Zn", "4e", 0.1957, 0.0406, 0.1031], ["H", "4e", 0.1268, 0.6054, 0.1691], ["H", "4e", 0.1718, 0.0848, 0.4159], ["H", "4e", 0.1766, 0.6988, 0.4205], ["H", "4e", 0.3862, 0.6611, 0.4575], ["H", "4e", 0.4077, 0.1439, 0.8067], ["H", "4e", 0.3726, -0.0146, 0.6213], ["P", "4e", 0.0366, 0.1967, 0.34], ["P", "4e", 0.4704, 0.1306, 0.6911], ["O", "4e", 0.0348, 0.1332, 0.9196], ["O", "4e", 0.0626, 0.2197, 0.2011], ["O", "4e", 0.2798, 0.6635, 0.4933], ["O", "4e", 0.329, 0.5887, 0.7734], ["O", "4e", 0.417, 0.2016, 0.1075]], "relaxed_in": "r²SCAN", "starting_structure": "a measured one from the Crystallography Open Database"}, "values": {"sites": {"Zn": {"Vzz_1e21_V_per_m2": -1.0, "asymmetry": 0.84, "Vzz_axis": "towards a neighbouring O", "isotope": "67Zn", "quadrupole_coupling_size_MHz": 2.96, "highest_NQR_line_MHz": 0.803}, "H1": {"Vzz_1e21_V_per_m2": 1.71, "asymmetry": 0.03, "isotope": "2H", "quadrupole_coupling_size_MHz": 0.118, "highest_NQR_line_MHz": 0.089}, "H2": {"Vzz_1e21_V_per_m2": 1.68, "asymmetry": 0.02, "isotope": "2H", "quadrupole_coupling_size_MHz": 0.116, "highest_NQR_line_MHz": 0.088}, "H3": {"Vzz_1e21_V_per_m2": 3.68, "asymmetry": 0.12, "isotope": "2H", "quadrupole_coupling_size_MHz": 0.254, "highest_NQR_line_MHz": 0.198}, "H4": {"Vzz_1e21_V_per_m2": 3.53, "asymmetry": 0.13, "isotope": "2H", "quadrupole_coupling_size_MHz": 0.244, "highest_NQR_line_MHz": 0.191}, "H5": {"Vzz_1e21_V_per_m2": 1.64, "asymmetry": 0.01, "isotope": "2H", "quadrupole_coupling_size_MHz": 0.113, "highest_NQR_line_MHz": 0.085}, "H6": {"Vzz_1e21_V_per_m2": 1.58, "asymmetry": 0.01, "isotope": "2H", "quadrupole_coupling_size_MHz": 0.109, "highest_NQR_line_MHz": 0.082}, "P1": {"Vzz_1e21_V_per_m2": -2.02, "asymmetry": 0.69}, "P2": {"Vzz_1e21_V_per_m2": -1.31, "asymmetry": 0.82}, "O1": {"Vzz_1e21_V_per_m2": 8.89, "asymmetry": 0.41, "isotope": "17O", "quadrupole_coupling_size_MHz": 5.5, "highest_NQR_line_MHz": 1.6}, "O2": {"Vzz_1e21_V_per_m2": 8.39, "asymmetry": 0.32, "isotope": "17O", "quadrupole_coupling_size_MHz": 5.19, "highest_NQR_line_MHz": 1.53}, "O3": {"Vzz_1e21_V_per_m2": -13.9, "asymmetry": 0.74, "isotope": "17O", "quadrupole_coupling_size_MHz": 8.62, "highest_NQR_line_MHz": 2.38}, "O4": {"Vzz_1e21_V_per_m2": 8.52, "asymmetry": 0.44, "isotope": "17O", "quadrupole_coupling_size_MHz": 5.28, "highest_NQR_line_MHz": 1.53}, "O5": {"Vzz_1e21_V_per_m2": 8.3, "asymmetry": 0.57, "isotope": "17O", "quadrupole_coupling_size_MHz": 5.13, "highest_NQR_line_MHz": 1.46}}}, "ground_state": {"method": "r²SCAN", "program": "dft", "energy_above_hull_meV_per_atom": 39, "magnetic_order": "none"}, "notes_on_the_results": {"notes": ["Where the asymmetry is near 1, Vzz's sign and axis say little."]}, "run_times": {"this_property": ["r²SCAN single point with electric field gradients (56 atoms, 72 k-points): 17 s on 16 vCPUs (AMD EPYC)."]}}